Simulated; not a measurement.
{"formula": "Cs2TiTe3", "space_group": "Cmcm", "property": "electric field gradients and quadrupole couplings", "method": {"name": "r²SCAN+rVV10", "program": "dft", "known_error": "In our tests on 74 crystals, 83 quadrupole couplings of various elements lay typically 10% from the measured ones, and within 25% four times in five, though small ones can be far off."}, "notes": ["The gradients are for atoms at rest. Vzz is the tensor's principal value of largest size. A coupling is the size of eQVzz/h, for the isotope's tabulated quadrupole moment Q (Stone, IAEA, INDC(NDS)-0833, 2021). A site's number counts its element's sites in the structure's order.", "Spin–orbit coupling is left out, which can move the gradients at and beside Te. In our tests it moved some heavy elements' by next to nothing, and Bi's in Bi₂Se₃ by over half.", "The remaining notes are on the crystal's structure and ground state.", "Without spin–orbit coupling, a narrow gap in r²SCAN+rVV10 of a compound of Sb, Te, Hg or Tl can be too wide as well as too narrow."], "caution": "Some of these results are doubtful; see the notes after them.", "structure": {"cell": {"a": 13.427, "b": 10.114, "c": 7.357}, "sites": [["Cs", "8g", 0.1499, 0.1688, 0.25], ["Ti", "4c", 0, 0.5809, 0.25], ["Te", "4c", 0, 0.8362, 0.25], ["Te", "8e", 0.3615, 0, 0]], "relaxed_in": "r²SCAN+rVV10", "starting_structure": "a calculated one, made by putting other elements into a structure from the Materials Project or the Crystallography Open Database and relaxing it with the learned potential PET-OMat"}, "values": {"sites": {"Cs": {"Vzz_1e21_V_per_m2": 6.08, "asymmetry": 0.59, "isotope": "133Cs", "quadrupole_coupling_size_MHz": 0.505, "highest_NQR_line_MHz": 0.104}, "Ti": {"Vzz_1e21_V_per_m2": -1.34, "asymmetry": 0.61, "Vzz_axis": "along a", "isotope": "49Ti", "quadrupole_coupling_size_MHz": 8.0, "highest_NQR_line_MHz": 1.65}, "Te1": {"Vzz_1e21_V_per_m2": 1.64, "asymmetry": 0.07}, "Te2": {"Vzz_1e21_V_per_m2": -11.4, "asymmetry": 0.94}}}, "ground_state": {"method": "r²SCAN+rVV10", "program": "dft", "energy_above_hull_meV_per_atom": 0, "magnetic_order": "none"}, "notes_on_the_results": {"notes": ["Where the asymmetry is near 1, Vzz's sign and axis say little."]}, "run_times": {"this_property": ["r²SCAN+rVV10 single point with electric field gradients (12 atoms, 105 k-points): 12 s on 16 vCPUs (AMD EPYC)."]}}